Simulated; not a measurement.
{"formula": "NiAuAl", "space_group": "I4mm", "property": "plasma frequency and Fermi velocity", "method": {"name": "r²SCAN", "program": "The DFT code and BoltzTraP2 26.3.1", "known_error": "In our tests on 28 metals, its plasma frequencies missed the measured ones by 13% in the median and were mostly too high, most of all in the magnets Fe and FeSn, at 1.7 and 2.6 times the measured."}, "notes": ["BoltzTraP2 interpolated the bands from 444 irreducible k-points. The sums over the Fermi surface are at 300 K, without spin–orbit coupling. The plasma frequency is Drude's, unscreened. All electrons are taken to have one mean free path λ, which isn't calculated. Correlations that make electrons heavier are left out."], "structure": {"cell": {"a": 3.018, "c": 9.042}, "sites": [["Ni", "2a", 0, 0, 0], ["Au", "2a", 0, 0, 0.3105], ["Al", "2a", 0, 0, 0.6283]], "relaxed_in": "r²SCAN", "starting_structure": "a calculated one from the Alexandria database"}, "values": {"plasma_frequency_eV": 6.82, "rms_fermi_velocity_1e5_m_per_s": 8.22, "resistivity_times_mean_free_path_1e-16_ohm_m2": 8.81, "lowest_plasma_frequency_eV": 6.19, "highest_plasma_frequency_eV": 7.12, "resistivity_times_mean_free_path_along_best_axis_1e-16_ohm_m2": 8.14, "resistivity_times_mean_free_path_along_worst_axis_1e-16_ohm_m2": 10.6}, "ground_state": {"method": "r²SCAN", "program": "dft", "energy_above_hull_meV_per_atom": 85, "magnetic_order": "none"}, "notes_on_the_results": {"notes": ["The plasma frequency is 7.12 eV in the ab plane and 6.19 along c, with a root mean square of 6.82. On their own k-mesh, these sums have 0.36 states per eV and atom at the Fermi level.", "The resistivity times λ is 8.14 × 10⁻¹⁶ Ω m² in the ab plane and 10.6 along c, with a harmonic mean of 8.81."]}, "run_times": {"this_property": ["r²SCAN single point with band energies, 3 runs (3 atoms, 972 k-points): from 8 s (bands at 161 k-points) to 17 s (bands at 320 k-points) on 4 vCPUs (AMD EPYC), summing to 40 s.", "BoltzTraP2, band interpolation and Boltzmann transport, 2 runs (3 atoms, 3 bands): 8 s (161 irreducible k-points) and 10 s (444 irreducible k-points) on 4 vCPUs (Intel Xeon).", "Together these used 3.9 vCPU-minutes."]}}